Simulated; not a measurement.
{"series": "Ions by the loss of NH2 from SnH₃₋ₙ(NH2)ₙ, in the gas", "what_changes": "the number of H ligands that NH2 replaces, n", "about": "These values are gathered from the members' own records, and the series may have further members that aren't given here. A pair of members is compared in the methods that have both. The methods disagree on it if two put it in opposite orders, each by more than any stated margin, and it's otherwise too close to tell if one is within that margin. Signs are counted likewise. A percentage is null where the mean size is within the margin. Agreement between methods doesn't show that they're right.", "quantities": [{"quantity": "the threshold at 0 K of dissociative attachment, with the electron on what is lost, in eV", "methods_and_checks": ["A threshold is the least energy that an electron has to bring for the parts at rest, with no barrier or resonance calculated, and a negative one means that the step gives out energy. Single points in PySCF, in a triple-zeta basis with diffuse functions (quadruple zeta for CCSD(T)), on ωB97X-D3(BJ) structures, with a shared spin–orbit shift and, unless the value is vertical, zero-point energy. A member may never have been made. Each ion has the lowest form that any start reached. Other isomers weren't searched for, and may lie lower. Thresholds of attachment aren't checked against measurements."], "members": [{"member": "e⁻ + SnH2(NH2) → SnH2 + NH2⁻", "ωB97M-V": 1.41, "PBE0-D3(BJ)": 1.56, "r²SCAN-D4": 1.61, "B2GP-PLYP-D3(BJ)": 1.41, "CCSD(T)": 1.33}, {"member": "e⁻ + SnH(NH2)2 → SnH(NH2) + NH2⁻", "ωB97M-V": 0.9, "PBE0-D3(BJ)": 1.05, "r²SCAN-D4": 1.07, "B2GP-PLYP-D3(BJ)": 0.87, "CCSD(T)": 0.82}, {"member": "e⁻ + Sn(NH2)3 → Sn(NH2)2 + NH2⁻", "ωB97M-V": 0.55, "PBE0-D3(BJ)": 0.72, "r²SCAN-D4": 0.74, "B2GP-PLYP-D3(BJ)": 0.51, "CCSD(T)": 0.49}], "agreement": {"margin": 0.05, "all methods": {"on_each_member's_sign": {"agree": 3, "disagree": 0}, "on_each_pair's_order": {"agree": 3, "disagree": 0}}, "PBE0-D3(BJ) against ωB97M-V": {"on_each_member's_sign": {"agree": 3, "disagree": 0}, "on_each_pair's_order": {"agree": 3, "disagree": 0}, "mean_difference": 0.157, "mean_absolute_difference_as_percent_of_the_mean_size": 16.4, "mean_absolute_difference_in_changes_between_members_as_percent_of_their_mean_size": 2.3}, "r²SCAN-D4 against ωB97M-V": {"on_each_member's_sign": {"agree": 3, "disagree": 0}, "on_each_pair's_order": {"agree": 3, "disagree": 0}, "mean_difference": 0.187, "mean_absolute_difference_as_percent_of_the_mean_size": 19.6, "mean_absolute_difference_in_changes_between_members_as_percent_of_their_mean_size": 3.5}, "B2GP-PLYP-D3(BJ) against ωB97M-V": {"on_each_member's_sign": {"agree": 3, "disagree": 0}, "on_each_pair's_order": {"agree": 3, "disagree": 0}, "mean_difference": -0.0233, "mean_absolute_difference_as_percent_of_the_mean_size": 2.4, "mean_absolute_difference_in_changes_between_members_as_percent_of_their_mean_size": 4.7}, "CCSD(T) against ωB97M-V": {"on_each_member's_sign": {"agree": 3, "disagree": 0}, "on_each_pair's_order": {"agree": 3, "disagree": 0}, "mean_difference": -0.0733, "mean_absolute_difference_as_percent_of_the_mean_size": 7.7, "mean_absolute_difference_in_changes_between_members_as_percent_of_their_mean_size": 2.3}}}, {"quantity": "the threshold at 0 K of dissociative ionisation, in eV", "methods_and_checks": ["A threshold is the least energy that an electron has to bring for the parts at rest, with no barrier or resonance calculated, and a negative one means that the step gives out energy. Single points in PySCF, in a triple-zeta basis with diffuse functions (quadruple zeta for CCSD(T)), on ωB97X-D3(BJ) structures, with a shared spin–orbit shift and, unless the value is vertical, zero-point energy. A member may never have been made. Each ion has the lowest form that any start reached. Other isomers weren't searched for, and may lie lower. The check that follows covers only the members that are marked as within it. On 16 measured thresholds of dissociative ionisation (of halomethanes, three hydrides and three carbonyls), ωB97M-V is off by a mean of 0.25 eV (2.1%), which passes the limit of 3% that was set beforehand, as do its trends."], "members": [{"member": "e⁻ + SnH2(NH2) → SnH2⁺ (as loosely held pieces) + NH2 + 2 e⁻", "note": "SnH2⁺ has 2 stretched or broken Sn–H bonds (2.47 Å) and 1 new H–H contact at a bonding distance (0.76 Å). Without the long bonds, its pieces are Sn (Hirshfeld charge +0.86) and H2 (Hirshfeld charge +0.14). So this value isn't comparable with an intact ion's.", "ωB97M-V": 9.8, "PBE0-D3(BJ)": 9.86, "r²SCAN-D4": 9.96, "B2GP-PLYP-D3(BJ)": 9.67, "CCSD(T)": 9.8}, {"member": "e⁻ + SnH(NH2)2 → SnH(NH2)⁺ + NH2 + 2 e⁻", "ωB97M-V": 10.06, "PBE0-D3(BJ)": 10.01, "r²SCAN-D4": 10.01, "B2GP-PLYP-D3(BJ)": 10.0, "CCSD(T)": 10.09}, {"member": "e⁻ + Sn(NH2)3 → Sn(NH2)2⁺ + NH2 + 2 e⁻", "ωB97M-V": 9.71, "PBE0-D3(BJ)": 9.62, "r²SCAN-D4": 9.58, "B2GP-PLYP-D3(BJ)": 9.6, "CCSD(T)": 9.74}], "agreement": {"margin": 0.05, "all methods": {"on_each_member's_sign": {"agree": 3, "disagree": 0}, "on_each_pair's_order": {"agree": 2, "disagree": 0, "too_close_to_tell": 1}}, "PBE0-D3(BJ) against ωB97M-V": {"on_each_member's_sign": {"agree": 3, "disagree": 0}, "on_each_pair's_order": {"agree": 3, "disagree": 0}, "mean_difference": -0.0267, "mean_absolute_difference_as_percent_of_the_mean_size": 0.7, "mean_absolute_difference_in_changes_between_members_as_percent_of_their_mean_size": 42.9}, "r²SCAN-D4 against ωB97M-V": {"on_each_member's_sign": {"agree": 3, "disagree": 0}, "on_each_pair's_order": {"agree": 2, "disagree": 0, "too_close_to_tell": 1}, "mean_difference": -0.00667, "mean_absolute_difference_as_percent_of_the_mean_size": 1.1, "mean_absolute_difference_in_changes_between_members_as_percent_of_their_mean_size": 82.9}, "B2GP-PLYP-D3(BJ) against ωB97M-V": {"on_each_member's_sign": {"agree": 3, "disagree": 0}, "on_each_pair's_order": {"agree": 3, "disagree": 0}, "mean_difference": -0.1, "mean_absolute_difference_as_percent_of_the_mean_size": 1.0, "mean_absolute_difference_in_changes_between_members_as_percent_of_their_mean_size": 20.0}, "CCSD(T) against ωB97M-V": {"on_each_member's_sign": {"agree": 3, "disagree": 0}, "on_each_pair's_order": {"agree": 3, "disagree": 0}, "mean_difference": 0.02, "mean_absolute_difference_as_percent_of_the_mean_size": 0.2, "mean_absolute_difference_in_changes_between_members_as_percent_of_their_mean_size": 8.6}}}, {"quantity": "the threshold at 0 K of dissociative attachment, with the electron on what remains, in eV", "methods_and_checks": ["A threshold is the least energy that an electron has to bring for the parts at rest, with no barrier or resonance calculated, and a negative one means that the step gives out energy. Single points in PySCF, in a triple-zeta basis with diffuse functions (quadruple zeta for CCSD(T)), on ωB97X-D3(BJ) structures, with a shared spin–orbit shift and, unless the value is vertical, zero-point energy. A member may never have been made. Each ion has the lowest form that any start reached. Other isomers weren't searched for, and may lie lower. Thresholds of attachment aren't checked against measurements."], "members": [{"member": "e⁻ + SnH2(NH2) → SnH2⁻ + NH2", "ωB97M-V": 0.94, "PBE0-D3(BJ)": 0.87, "r²SCAN-D4": 0.8, "B2GP-PLYP-D3(BJ)": 0.94, "CCSD(T)": 0.88}, {"member": "e⁻ + SnH(NH2)2 → SnH(NH2)⁻ + NH2", "ωB97M-V": 1.08, "PBE0-D3(BJ)": 1.03, "r²SCAN-D4": 0.98, "B2GP-PLYP-D3(BJ)": 1.06, "CCSD(T)": 1.02}, {"member": "e⁻ + Sn(NH2)3 → Sn(NH2)2⁻ + NH2", "ωB97M-V": 1.15, "PBE0-D3(BJ)": 1.12, "r²SCAN-D4": 1.09, "B2GP-PLYP-D3(BJ)": 1.11, "CCSD(T)": 1.1}], "agreement": {"margin": 0.05, "all methods": {"on_each_member's_sign": {"agree": 3, "disagree": 0}, "on_each_pair's_order": {"agree": 2, "disagree": 0, "too_close_to_tell": 1}}, "PBE0-D3(BJ) against ωB97M-V": {"on_each_member's_sign": {"agree": 3, "disagree": 0}, "on_each_pair's_order": {"agree": 3, "disagree": 0}, "mean_difference": -0.05, "mean_absolute_difference_as_percent_of_the_mean_size": 4.7, "mean_absolute_difference_in_changes_between_members_as_percent_of_their_mean_size": 19.0}, "r²SCAN-D4 against ωB97M-V": {"on_each_member's_sign": {"agree": 3, "disagree": 0}, "on_each_pair's_order": {"agree": 3, "disagree": 0}, "mean_difference": -0.1, "mean_absolute_difference_as_percent_of_the_mean_size": 9.5, "mean_absolute_difference_in_changes_between_members_as_percent_of_their_mean_size": 38.1}, "B2GP-PLYP-D3(BJ) against ωB97M-V": {"on_each_member's_sign": {"agree": 3, "disagree": 0}, "on_each_pair's_order": {"agree": 2, "disagree": 0, "too_close_to_tell": 1}, "mean_difference": -0.02, "mean_absolute_difference_as_percent_of_the_mean_size": 1.9, "mean_absolute_difference_in_changes_between_members_as_percent_of_their_mean_size": 19.0}, "CCSD(T) against ωB97M-V": {"on_each_member's_sign": {"agree": 3, "disagree": 0}, "on_each_pair's_order": {"agree": 3, "disagree": 0}, "mean_difference": -0.0567, "mean_absolute_difference_as_percent_of_the_mean_size": 5.4, "mean_absolute_difference_in_changes_between_members_as_percent_of_their_mean_size": 4.8}}}]}